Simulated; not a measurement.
{"formula": "Zr5Si3", "space_group": "I4/mcm", "property": "optical response and colour of a metal", "method": {"name": "r²SCAN", "program": "dft", "known_error": "In our tests on 21 metals, its reflectance near 633 nm missed the measured one by 4 percentage points in the median, but by 19 to 28 in copper, TiN and AuAl₂, and in an earlier test by 38 in VN."}, "notes": ["The spectrum is that of independent particles, without local fields or spin–orbit coupling. The free electrons' damping isn't calculated, but taken as 0.1 eV. The transitions between bands are smeared by 0.1 eV, and their lifetimes, which would smooth peaks and dips, are left out.", "A reflectance is a flat surface's at normal incidence, and the colour is that of its mirror reflection in daylight. They and ε are means over polarisations. The film is free-standing and has that mean ε, and the sunlight is AM1.5G. The sphere is far smaller than the wavelength, and a value for a range is a mean over photon energy.", "The lowest plasmon is taken as the first energy at which ε₁ rises through zero with an ε₂ under 2, or under 5 if that zero is sharp. The strongest peak of energy loss can lie far higher. Over 8 eV ε₁ often grazes zero, so the plasmon can be many eV wide, and another zero could have counted. Its energy hasn't been tested against measurement."], "caution": "The crystal's structure or ground state is in some doubt; see the notes after the results.", "values": {"unscreened_plasma_energy_of_free_electrons_eV": 2.36, "least_unscreened_plasma_energy_over_polarisations_eV": 2.08, "polarisation_of_plasmon_and_onset": "across c", "lowest_plasmon_eV": 17.47, "interband_onset_eV": null, "reflectance_percent": {"450 nm": 45, "550 nm": 48, "633 nm": 49, "650 nm": 49}, "permittivity_at_633_nm": {"ε1": 5.0, "ε2": 17}, "interband_ε2": {"0.5 eV": 106, "0.75 eV": 45, "1 eV": 26, "1.25 eV": 23, "1.5 eV": 17, "2 eV": 18, "3 eV": 14, "5 eV": 11}, "colour_CIELAB": {"L*": 75, "a*": 0, "b*": 4, "C*": 4}, "sunlight_absorbed_by_an_opaque_piece_percent": 46, "daylight_through_a_10_nm_film_percent": 26, "width_of_hyperbolic_range_eV": 0.0, "absorption_of_a_small_sphere_in_water_um2_per_um3": {"400 to 700 nm": 15, "700 to 1350 nm": 6.6}, "mean_interband_ε2_from_800_to_2500_nm": 37}, "structure": {"cell": {"a": 6.999, "c": 12.485}, "sites": [["Zr", "4c", 0, 0, 0], ["Zr", "16l", 0.1663, 0.6663, 0.1473], ["Si", "4a", 0, 0, 0.25], ["Si", "8h", 0.3731, 0.8731, 0]], "relaxed_in": "r²SCAN", "starting_structure": "a calculated one from the Alexandria database"}, "ground_state": {"method": "r²SCAN", "program": "dft", "energy_above_hull_meV_per_atom": 55, "magnetic_order": "none"}, "notes_on_the_results": {"notes": ["The free electrons' plasma energy is 2.36 eV (2.5 across c and 2.1 along c). The plasmon is given for light polarised across c, where the crystal conducts best. That polarisation's ε₁ first rises through zero at 1.47 eV, but with an ε₂ of 19 that is too damped to count as a plasmon. The lowest zero that is sharp, or has little loss, is the plasmon at 17.47 eV.", "Up to 8 eV, the mean ε₂ of the transitions between bands has a local peak of 10 at 6.6 eV. For light polarised across c, the ε₂ of the transitions between bands is already over 1 at 0.3 eV, the lowest energy that is looked at, so no onset is given. A clear window, in which it stays under 1 just above the plasmon, is looked for only where the plasmon lies under 5 eV.", "The absorption of a small sphere of it in water has no strong, clear peak between 0.5 and 5 eV, but rises to 46 μm² per μm³ by 5 eV. The sphere's plasmon needs ε₁ near −3.5 and a small ε₂.", "From 5.83 eV to 6.59 eV, ε₁ is negative for one polarisation and positive for another, and that is the widest of several such stretches. But to count as hyperbolic it has to be larger in size than ε₂ in both, and no such range is 0.05 eV wide. Within that stretch it comes nearest at 6.32 eV, where ε is 1.3 + 9.6i across c and −1.5 + 10i along c.", "The remaining notes are on the crystal's structure and ground state.", "Another structure of this formula, a measured one (COD 1540890) in space group P6_3/mcm, lies 32 meV per atom below the crystal."]}, "run_times": {"this_property": ["r²SCAN single point with independent-particle optics (16 atoms, 200 k-points, 139 empty bands, k·p interpolation between the k-points): 18 min on 4 vCPUs (AMD EPYC)."]}}